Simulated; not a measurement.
{"formula": "Sc3InS6", "space_group": "R3", "property": "band gap", "method": {"name": "HSE06, without phonons or spin–orbit coupling, but for the values that name the coupling", "program": "dft", "known_error": "In our tests on 150 semiconductors to which it gave 1 to 4 eV, HSE06 missed the measured gap by 0.3 eV on average, and was up to about 1 eV too narrow in ionic ones."}, "notes": ["Coordinates of k are in the reciprocal axes of the conventional cell."], "values": {"band_gap_eV": 2.4, "gap_type": "indirect", "valence_top_at": "Γ", "conduction_bottom_at": "zone-boundary point k = (0, 0.5, 1)", "least_direct_gap_eV": 2.83, "least_direct_gap_at": "zone-boundary point k = (0, 0.5, 1)", "band_gap_with_spin_orbit_eV": 2.38}, "structure": {"cell": {"a": 6.495, "c": 17.626}, "sites": [["Sc", "3a", 0, 0, 0], ["Sc", "3a", 0, 0, 0.1958], ["Sc", "3a", 0, 0, 0.5049], ["In", "3a", 0, 0, 0.7017], ["S", "9b", 0.0015, 0.69, 0.5972], ["S", "9b", 0.0107, 0.3102, 0.0975]], "relaxed_in": "r²SCAN", "starting_structure": "a calculated one from the Alexandria database"}, "ground_state": {"method": "r²SCAN", "program": "dft", "energy_above_hull_meV_per_atom": 45, "band_gap_eV": 1.79, "magnetic_order": "none"}, "notes_on_the_results": {"notes": ["The gap with spin–orbit coupling is HSE06's, less the 0.02 eV that the coupling takes from the gap in r²SCAN on this structure."]}, "run_times": {"this_property": ["HSE06 single point with band energies (10 atoms, 50 k-points, bands at 2 k-points): 38 s on 16 vCPUs (Intel Xeon).", "r²SCAN+SOC single point with band energies (10 atoms, 50 k-points, with a search for the band edges over many further k-points): 20 s on 16 vCPUs (AMD EPYC).", "Together these used 15 vCPU-minutes.", "Of these, the runs added for a study of the band edges with spin–orbit coupling (methods run: r²SCAN+SOC) used 5.3 vCPU-minutes.", "A calculation may also rest on runs that weren't added for it."]}}